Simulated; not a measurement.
{"formula": "W2MoTe6", "space_group": "P3m1", "property": "relaxed structure and formation energy", "method": {"name": "r²SCAN+rVV10", "program": "our DFT code", "known_error": "On layered crystals in our tests, it missed measured formation enthalpies by 0.08 eV per atom and volumes by 1.9% on average. Its competing phases and elements may have used any of our builds. Put on one zero, their energies agreed within 0.13 meV per atom in nine of ten, but about one magnetic run in fifty ended in another state."}, "notes": ["A learned potential took the relaxation's first steps, and DFT finished it. No distortion of lower symmetry was looked for, except any that an order of spins or orbitals brings, so the crystal may be unstable against one.", "The values with spin–orbit coupling rest on a further run, with no atom moved. All the others leave it out. In our tests on six compounds, our DFT code and VASP differed by 0.01 eV per atom on average in the coupling's effect on the formation energy.", "The hull is built from a list of measured and predicted phases of these elements, in the same method. Most of those were relaxed by a learned potential and then loosely by DFT, which in a few left the potential's cell as it was.", "In our tests the cohesive energies of 22 transition metals missed by 0.4 eV per atom on average, and a compound carries its elements' errors in proportion.", "A label such as W1 counts that element's sites, in the structure's order.", "The formation energy is relative to bcc W, bcc Mo and trigonal Te.", "Without spin–orbit coupling, a narrow gap in r²SCAN+rVV10 of a compound of Sb, Te, Hg or Tl can be too wide as well as too narrow.", "With spin–orbit coupling a gap in r²SCAN+rVV10 is usually too narrow, so it needn't be nearer the real one than the gap without."], "caution": "Some of these results are doubtful; see the notes after them.", "values": {"formation_energy_eV_per_atom": -0.147, "energy_above_hull_meV_per_atom": 32, "cohesive_energy_eV_per_atom": 4.35, "band_gap_eV": 0.96, "gap_is_direct": true, "least_direct_gap_eV": 0.96, "density_g_per_cm3": 8.54, "volume_Å3_per_atom": 26.56, "magnetic_order": "none", "formation_energy_with_spin_orbit_eV_per_atom": -0.123, "band_gap_with_spin_orbit_eV": 0.73, "least_direct_gap_with_spin_orbit_eV": 0.73, "dimensions_of_bonding": 2, "is_polar": true, "nearest_neighbours_Å": {"Mo–Te": 2.72, "W–Te": 2.72}, "neighbours": {"W1 and W2": "6 Te at 2.72 Å and 6 W at 3.54 Å [WTe₆ trigonal prism]", "Mo": "6 Te at 2.72 Å [MoTe₆ trigonal prism]", "Te1, Te2, Te3 and Te6": "3 W at 2.72 Å", "Te4 and Te5": "3 Mo at 2.72 Å"}, "shortest_distances_of_other_pairs_Å": {"Mo–Mo": 3.54}, "lowest_mixture_of_other_formulas": [{"formula": "WTe2", "space_group": "Pmn2_1", "share_of_atoms": 0.667, "formation_energy_eV_per_atom": -0.115, "structure_is_from": "the Materials Project"}, {"formula": "MoTe2", "space_group": "P6_3/mmc", "share_of_atoms": 0.333, "formation_energy_eV_per_atom": -0.306, "structure_is_from": "the Materials Project"}], "energy_above_that_mixture_meV_per_atom": 32}, "structure": {"cell": {"a": 3.538, "c": 22.046}, "sites": [["W", "1a", 0, 0, 0], ["W", "1b", "1/3", "2/3", 0.3224], ["Mo", "1a", 0, 0, 0.6445], ["Te", "1a", 0, 0, 0.2408], ["Te", "1a", 0, 0, 0.404], ["Te", "1b", "1/3", "2/3", 0.0816], ["Te", "1b", "1/3", "2/3", 0.563], ["Te", "1b", "1/3", "2/3", 0.7259], ["Te", "1b", "1/3", "2/3", 0.9184]], "relaxed_in": "r²SCAN+rVV10", "before_relaxation": {"source": "a calculated one from the Alexandria database", "space_group": "P3m1", "cell": {"a": 3.555, "c": 23.335}, "sites": [["W", "1a", 0, 0, 0], ["W", "1b", "1/3", "2/3", 0.3203], ["Mo", "1a", 0, 0, 0.6399], ["Te", "1a", 0, 0, 0.2424], ["Te", "1a", 0, 0, 0.3982], ["Te", "1b", "1/3", "2/3", 0.0779], ["Te", "1b", "1/3", "2/3", 0.5622], ["Te", "1b", "1/3", "2/3", 0.7174], ["Te", "1b", "1/3", "2/3", 0.9221]]}}, "notes_on_the_results": {"notes": ["In a separate calculation of its elastic constants at 0 K, a strain lowered the structure's energy, so it came out mechanically unstable. These values are for it undistorted.", "Through its 6 Te, each W shares edges with 6 W. Through its 6 Te, Mo shares edges with 6 Mo.", "The strongest bonds, judged by their lengths, form layers, and the shortest contact between those is Te–Te at 4.06 Å.", "No moments survive from a start with parallel spins.", "The band gap is direct, at H. The conduction bands are as low at K, to within 0.01 eV."]}, "run_times": {"relaxation_and_ground_state": ["The learned potential PET-MAD, first guess at the structure, which DFT may not use (9 atoms): 10 s on 4 vCPUs (Intel Xeon).", "Our DFT code, r²SCAN+rVV10 single point, 2 runs (9 atoms): 12 s (98 k-points) and 15 s (49 k-points, spin-polarised) on 4 vCPUs (AMD EPYC).", "Our DFT code, r²SCAN+rVV10 relaxation (9 atoms, 49 k-points, 6 steps): 20 s on 4 vCPUs (AMD EPYC).", "Our DFT code, r²SCAN+rVV10 relaxation (9 atoms, 225 k-points, 2 steps): 7 s on 16 vCPUs (AMD EPYC).", "Our DFT code, r²SCAN+rVV10 single point with band energies (9 atoms, 144 k-points, bands at 61 k-points): 12 s on 16 vCPUs (AMD EPYC).", "Our DFT code, r²SCAN+rVV10 single point with band energies (9 atoms, 144 k-points, bands at 14 k-points): 16 s on 4 vCPUs (AMD EPYC).", "Our DFT code, r²SCAN+rVV10+SOC single point with band energies, 2 runs (9 atoms, 98 k-points): 11 s (bands at 11 k-points) and 14 s (with a search for the band edges over many further k-points) on 16 vCPUs (AMD EPYC).", "Together these used 17 vCPU-minutes."]}}